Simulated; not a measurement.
{"formula": "BaRh3P2", "space_group": "C2/m", "property": "optical response and colour of a metal", "method": {"name": "r²SCAN", "program": "dft", "known_error": "In our tests on 21 metals, its reflectance near 633 nm missed the measured one by 4 percentage points in the median, but by 19 to 28 in copper, TiN and AuAl₂, and in an earlier test by 38 in VN."}, "notes": ["The spectrum is that of independent particles, without local fields or spin–orbit coupling. The free electrons' damping isn't calculated, but taken as 0.1 eV. The transitions between bands are smeared by 0.1 eV, and their lifetimes, which would smooth peaks and dips, are left out.", "A reflectance is a flat surface's at normal incidence, and the colour is that of its mirror reflection in daylight. They and ε are means over polarisations. The film is free-standing and has that mean ε, and the sunlight is AM1.5G. The sphere is far smaller than the wavelength, and a value for a range is a mean over photon energy.", "The lowest plasmon is taken as the first energy at which ε₁ rises through zero with an ε₂ under 2, or under 5 if that zero is sharp. The strongest peak of energy loss can lie far higher. Over 8 eV ε₁ often grazes zero, so the plasmon can be many eV wide, and another zero could have counted. Its energy hasn't been tested against measurement."], "values": {"unscreened_plasma_energy_of_free_electrons_eV": 2.51, "least_unscreened_plasma_energy_over_polarisations_eV": 1.6, "polarisation_of_plasmon_and_onset": "in the direction in which the crystal conducts best", "lowest_plasmon_eV": 15.95, "interband_onset_eV": null, "reflectance_percent": {"450 nm": 46, "550 nm": 52, "633 nm": 53, "650 nm": 53}, "permittivity_at_633_nm": {"ε1": -0.94, "ε2": 18}, "interband_ε2": {"0.5 eV": 58, "0.75 eV": 40, "1 eV": 30, "1.25 eV": 22, "1.5 eV": 23, "2 eV": 17, "3 eV": 9.7, "5 eV": 5.9}, "plasmonic_quality_−ε1/ε2_at_633_nm": 0.05, "colour_CIELAB": {"L*": 77, "a*": -1, "b*": 5, "C*": 6}, "sunlight_absorbed_by_an_opaque_piece_percent": 47, "daylight_through_a_10_nm_film_percent": 28, "width_of_hyperbolic_range_eV": 0.0, "absorption_of_a_small_sphere_in_water_um2_per_um3": {"400 to 700 nm": 18, "700 to 1350 nm": 5.6}, "mean_interband_ε2_from_800_to_2500_nm": 32}, "structure": {"cell": {"a": 14.832, "b": 3.95, "c": 8.399, "beta": 114.34}, "sites": [["Ba", "4i", 0.1416, 0, 0.0671], ["Rh", "4i", 0.0406, 0, 0.3813], ["Rh", "4i", 0.316, 0, 0.565], ["Rh", "4i", 0.3928, 0, 0.3216], ["P", "4i", 0.1809, 0, 0.6366], ["P", "4i", 0.4795, 0, 0.7675]], "relaxed_in": "r²SCAN", "starting_structure": "a calculated one from the Alexandria database"}, "ground_state": {"method": "r²SCAN", "program": "dft", "energy_above_hull_meV_per_atom": 58, "magnetic_order": "none"}, "notes_on_the_results": {"notes": ["The free electrons' plasma energy is 2.51 eV (2.9 at 26° from a, 2.8 along b and 1.6 at 50° from c). The plasmon is given for light polarised in the direction in which the crystal conducts best. That polarisation's ε₁ first rises through zero at 3.61 eV, but with an ε₂ of 7.6 that is too damped to count as a plasmon. The lowest zero that is sharp, or has little loss, is the plasmon at 15.95 eV.", "For light polarised in the direction in which the crystal conducts best, the ε₂ of the transitions between bands is already over 1 at 0.3 eV, the lowest energy that is looked at, so no onset is given. A clear window, in which it stays under 1 just above the plasmon, is looked for only where the plasmon lies under 5 eV.", "At 633 nm, by axis, ε is −6.9 + 22i along b, −4.7 + 20i at 10° from a and 8.8 + 12i at 35° from c. Depending on the polarisation, the reflectance runs from 40 to 62%, a contrast of 22 points.", "The absorption of a small sphere of it in water has no strong, clear peak between 0.5 and 5 eV, but rises to 60 μm² per μm³ by 5 eV. The sphere's plasmon needs ε₁ near −3.5 and a small ε₂.", "From 0.3 eV, the lowest energy that is looked at, to 5.27 eV, ε₁ is negative for one polarisation and positive for another, and that is the widest of several such stretches. But to count as hyperbolic it has to be larger in size than ε₂ in both, and no such range is 0.05 eV wide. Within that stretch it comes nearest at 0.68 eV, where ε is −25 + 50i at 29° from c and 18 + 34i at 54° from a."]}, "run_times": {"this_property": ["r²SCAN single point with independent-particle optics (12 atoms, 324 k-points, 162-point k-mesh for the optics, 178 bands, k·p interpolation between the k-points): 48 s on 16 vCPUs (AMD EPYC)."]}}